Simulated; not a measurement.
{"formula": "BaMg2Zr2O7", "space_group": "I4/mmm", "property": "electric field gradients and quadrupole couplings", "method": {"name": "r²SCAN", "program": "dft", "known_error": "In our tests on 74 crystals, 83 quadrupole couplings of various elements lay typically 10% from the measured ones, and within 25% four times in five, though small ones can be far off."}, "notes": ["The gradients are for atoms at rest. Vzz is the tensor's principal value of largest size. A coupling is the size of eQVzz/h, for the isotope's tabulated quadrupole moment Q (Stone, IAEA, INDC(NDS)-0833, 2021). A site's number counts its element's sites in the structure's order.", "The remaining notes are on the crystal's structure and ground state.", "The gap in r²SCAN is typically 20 to 30% too narrow, by our tests."], "structure": {"cell": {"a": 4.188, "c": 17.601}, "sites": [["Ba", "2a", 0, 0, 0], ["Mg", "4d", 0, 0.5, 0.25], ["Zr", "4e", 0, 0, 0.382], ["O", "2b", 0, 0, 0.5], ["O", "4e", 0, 0, 0.2624], ["O", "8g", 0, 0.5, 0.1228]], "relaxed_in": "r²SCAN", "starting_structure": "a calculated one from the Alexandria database"}, "values": {"sites": {"Ba": {"Vzz_1e21_V_per_m2": -3.97, "asymmetry": 0.0, "isotope": "137Ba", "quadrupole_coupling_size_MHz": 22.7, "highest_NQR_line_MHz": 11.3}, "Mg": {"Vzz_1e21_V_per_m2": 1.1, "asymmetry": 0.0, "Vzz_axis": "along c (towards a neighbouring O)", "isotope": "25Mg", "quadrupole_coupling_size_MHz": 5.29, "highest_NQR_line_MHz": 1.59}, "Zr": {"Vzz_1e21_V_per_m2": 0.035, "asymmetry": 0.0, "isotope": "91Zr", "quadrupole_coupling_size_MHz": 0.148, "highest_NQR_line_MHz": 0.045}, "O1": {"Vzz_1e21_V_per_m2": -2.01, "asymmetry": 0.0, "isotope": "17O", "quadrupole_coupling_size_MHz": 1.24, "highest_NQR_line_MHz": 0.373}, "O2": {"Vzz_1e21_V_per_m2": -2.81, "asymmetry": 0.0, "isotope": "17O", "quadrupole_coupling_size_MHz": 1.74, "highest_NQR_line_MHz": 0.521}, "O3": {"Vzz_1e21_V_per_m2": 2.59, "asymmetry": 0.25, "isotope": "17O", "quadrupole_coupling_size_MHz": 1.6, "highest_NQR_line_MHz": 0.474}}}, "ground_state": {"method": "r²SCAN", "program": "dft", "energy_above_hull_meV_per_atom": 68, "magnetic_order": "none"}, "run_times": {"this_property": ["r²SCAN single point with electric field gradients (12 atoms, 243 k-points): 9 s on 4 vCPUs (AMD EPYC)."]}}